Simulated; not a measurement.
{"formula": "Tl2HfO3", "space_group": "P2_1/m", "property": "refractive index and optical absorption", "method": {"name": "r²SCAN+rVV10 by independent particles, moved to HSE06's gap, without excitons, local fields, phonons or spin–orbit coupling", "program": "dft", "known_error": "In our tests on 54 crystals with direct gaps over 1.2 eV, it missed the refractive index measured below the gap by 3% on average, while Abbe numbers were about a quarter too high, and absorption near the edge was often only half the measured."}, "notes": ["Local fields would lower the index and the absorption most for light polarised perpendicular to its chains. If p, d or f levels of Tl form a band edge, spin–orbit coupling mixes them, which can shrink the spread between polarisations.", "The onsets share the error of HSE06's gap. In our tests on 150 semiconductors to which it gave 1 to 4 eV, HSE06 missed the measured gap by 0.3 eV on average, and was up to about 1 eV too narrow in ionic ones.", "Coordinates of k are in the reciprocal axes of the conventional cell.", "The remaining notes are on the crystal's structure and ground state.", "The gap in r²SCAN+rVV10 is typically 20 to 30% too narrow, by our tests.", "With spin–orbit coupling a gap in r²SCAN+rVV10 is usually too narrow, so it needn't be nearer the real one than the gap without."], "caution": "Some of these results are doubtful; see the notes after them.", "values": {"refractive_index_at_long_wavelengths": 2.56, "electronic_permittivity": 6.53, "refractive_index_at_589_nm": 2.93, "refractive_index_at_589_nm_by_polarisation": {"along a": 2.43, "perpendicular to the ab plane": 2.95, "along b": 3.35}, "birefringence_at_long_wavelengths": 0.443, "birefringence_at_589_nm": 0.917, "abbe_number": null, "onset_of_direct_absorption_at_1_per_μm_eV": 2.4, "onset_above_band_gap_eV": 0.35, "onset_of_direct_absorption_at_10_per_μm_eV": 2.47, "direct_absorption_at_589_nm_per_μm": 0, "efficiency_of_an_ideal_solar_cell_0.5_μm_thick_by_direct_absorption_percent": 12.0}, "structure": {"cell": {"a": 7.393, "b": 3.277, "c": 8.861, "beta": 100.11}, "sites": [["Tl", "2e", 0.0188, 0.25, 0.3325], ["Tl", "2e", 0.2454, 0.25, -0.007], ["Hf", "2e", 0.5483, 0.25, 0.6677], ["O", "2e", 0.355, 0.25, 0.4639], ["O", "2e", 0.5319, 0.25, 0.2196], ["O", "2e", 0.8056, 0.25, 0.7964]], "relaxed_in": "r²SCAN+rVV10", "starting_structure": "a calculated one, made by putting other elements into a structure from the Materials Project or the Crystallography Open Database and relaxing it with the learned potential PET-OMat"}, "ground_state": {"method": "r²SCAN+rVV10", "program": "dft", "energy_above_hull_meV_per_atom": 61, "magnetic_order": "none"}, "notes_on_the_results": {"notes": ["Every transition is moved up by 0.33 eV, which makes the least direct gap 2.40 eV, as in HSE06. The band gap in HSE06 is 2.04 eV, and without phonons nothing is absorbed between the two.", "The transition across r²SCAN+rVV10's least direct gap, at a point near k = (0.49, 0.49, −0.49), is allowed: its Kane energy 2|p|²/m is 3.44 eV, as a mean over polarisations. Another strong transition lies only 0.09 eV higher, and isn't counted.", "Some polarisation reaches 1 per μm at 2.40 eV, and at 2.87 eV all of them do, a spread of 0.48 eV. The first polarisation lies along b and the last along a, 90° apart.", "Up to 9 eV, the mean ε₂, smoothed by 0.1 eV, has peaks of 6.0 at 2.8 eV and 6.6 at 7.0 eV.", "The mean index rises by 0.6976 from 656 to 486 nm, for an Abbe number of 2.8, which doesn't count, since the crystal absorbs at or near those wavelengths.", "Sunlight (AM1.5G) offers 13.6 mA/cm² above the band gap of 2.04 eV, of which a film 500 nm thick on a mirror, with no reflection at its front, absorbs 7.5 by direct transitions. With only the radiative loss of a perfect absorber with that gap, a film's efficiency would be 12.0%. With so indirect a gap a real film also absorbs with a phonon's help, as silicon does, and could be far more efficient.", "Spin–orbit coupling, which is left out, narrows the least direct gap by 0.15 eV, and may move the onsets by as much."]}, "run_times": {"this_property": ["HSE06 single point with band energies (12 atoms, 48 k-points, bands at 8 k-points): 36 s on 16 vCPUs (Intel Xeon).", "r²SCAN+rVV10 single point with independent-particle optics (12 atoms, 84 k-points, 42-point k-mesh for the optics, 123 bands, k·p interpolation between the k-points): 78 s on 4 vCPUs (Intel Xeon).", "r²SCAN+rVV10 single point with independent-particle optics (12 atoms, 84 k-points, 1 k-point for the optics, 29 empty bands): 40 s on 4 vCPUs (Intel Xeon).", "Together these used 17 vCPU-minutes."]}}